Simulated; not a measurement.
{"material": "amorphous SiO₂/largely crystalline HfO₂ with an oxide layer of 75% Y and 25% P", "family": "dipole layers between amorphous silica and largely crystalline hafnia", "design": {"dopant": "P", "codopant": "Y", "share": 75}, "added_cations_1e14_per_cm2": {"P": 1.81, "Y": 5.44}, "method": "Learned potentials made this structure. NEP89 quenched the two films, and PET-MAD relaxed them, and then, with every mass set to 25 u, melted the middle of the stack at 5000 K, held it at 3200 K for 4.5 ps, cooled it to 1400 K in 9 ps and then to 100 K, and relaxed it. r²SCAN at 500 eV (PAW, Γ point, dipole correction) then relaxed it for up to 12 steps, towards 0.12 eV/Å. Atoms tagged 0 stayed where the potentials put them, and those tagged 2 moved as one body. The undoped stacks' and crystalline oxides' values were calculated beforehand in the DFT code, with the same PAW files. A threshold shift is the vacuum step of a blank, which is the same stack with a layer of HfO₂, less this stack's. In trials with P alone, no chain of bonds joined the silica to the hafnia in 3 of 16 cells. The shift of such a cell is that of two separate faces with the oxide between them, and not of a bonded gate stack.", "check_against_measurements": "This method missed its check: for six elements, differences between mean shifts were 0.32 V off, where 0.25 was allowed and predicting no change gives 0.44. That supports a large change's direction, and not its size. The other quantities are unchecked. No measured shift was compared for P. Measured with Y alone, in other stacks: −0.14 V for 0.1 nm of its oxide, and −0.22 V for 0.7 nm (Zheng et al., IEEE Transactions on Electron Devices, 2022).", "limits": "There is no silicon channel, gate metal or fixed charge, and the layer was put at the interface by hand. The potentials have no explicit long-range electrostatics. PET-MAD's energies favour large dipoles more than r²SCAN's do, so it probably exaggerates differences between layers. The slab's free faces can set its gap. The melt's height is fixed by an assumed volume for each oxide, which the added thickness mostly repeats.", "note": "This is one small glass. Its step scatters from glass to glass by 0.6 to 1.2 V, depending on the layer, so only the mean of many is a prediction. A state's shares are as the DFT code divides it among the atoms, and another division would give other shares.", "zero_of_the_shifts": "The blank only adds HfO₂ to HfO₂, which should shift nothing, yet its vacuum step lies 0.26 ± 0.05 V from that of the stack with no layer, for an unknown cause. So the zero of these shifts is unsure by about that much, and those from the blank were mostly more negative than the measured ones.", "threshold_shift_of_all_cells_V": {"mean": -0.339, "standard_error": 0.076, "cells": 128, "mean_from_the_stack_with_no_layer": -0.074}, "r2SCAN": {"vacuum_step_hafnia_less_silica_eV": -0.349, "slab_gap_eV": 4.336, "highest_filled_state_shares": {"Si": 0.0, "O": 0.95, "Hf": 0.04, "Y": 0.0, "P": 0.0}, "lowest_empty_state_shares": {"Si": 0.14, "O": 0.67, "Hf": 0.06, "Y": 0.13, "P": 0.0}, "threshold_shift_V": -1.277, "largest_force_left_eV_per_angstrom": 0.12, "dopants": {"P": {"effective_coordination_number": 3.98, "oxygen_bond_angstrom": 1.538, "share_of_its_oxygens_on_Si": 0.0, "share_of_its_oxygens_on_Hf": 0.5}, "Y": {"effective_coordination_number": 4.85, "oxygen_bond_angstrom": 2.235, "share_of_its_oxygens_on_Si": 0.21, "share_of_its_oxygens_on_Hf": 0.58}}, "Si_O_Si_bridges": 44, "oxygens_on_one_Si": 8, "O_O_bonds": 0}, "structure_from_the_learned_potentials": {"cell_angstrom": [10.5, 10.5, 30.0], "elements": "Si Si O O Si O O Si O Si Si Si O O O O Si Si O O O O Si O O O O O Si O Si O O O O O Si O Si O Si O O O O O O O O O Si O Si Si Si Si O Si O O O O O Si Si O O O O O O Si O O O O O O Hf O O O O O Hf O O Hf O Hf O O Hf O O O Hf Hf O Hf Hf O O Hf O O O O Hf Hf O Hf Hf Hf O O O O Hf O O O O O O O Hf O Hf Hf O O Hf O O O O Hf Hf Hf O Hf O O O O O O Y O O O O P O O Y O O Y O O Y Y P Y", "tags": "1001111011100101110100101010010110101001110001111110100011100001001110101122122121122222211111211212222112122221212111122211111121222121212111221111111111111111111111", "positions_angstrom": [[5.401, 4.497, 14.214], [10.06, 7.42, 6.554], [2.42, 7.739, 7.692], [3.66, 8.126, 10.032], [10.343, 10.222, 13.853], [0.672, 3.523, 9.698], [6.16, 5.615, 10.429], [6.4, 3.985, 7.1], [5.502, 0.028, 10.975], [2.128, 1.324, 12.292], [8.095, 2.314, 11.6], [7.18, 6.887, 6.248], [9.618, 8.591, 7.606], [3.646, 0.984, 12.753], [2.889, 2.609, 8.616], [10.125, 7.256, 10.897], [0.461, 3.52, 11.279], [7.383, 4.645, 9.895], [6.654, 5.325, 6.158], [0.337, 4.979, 12.03], [2.307, 5.9, 5.897], [6.117, 7.909, 5.517], [4.869, 5.137, 11.298], [0.992, 3.598, 7.09], [4.047, 4.192, 10.29], [8.722, 7.001, 5.688], [8.796, 6.402, 13.076], [6.251, 1.048, 8.664], [8.091, 9.01, 7.97], [5.166, 4.256, 12.614], [3.432, 8.661, 8.542], [2.094, 0.851, 10.761], [0.928, 0.734, 13.148], [0.709, 1.144, 8.538], [7.177, 3.246, 10.656], [4.889, 4.062, 7.67], [9.508, 6.023, 11.72], [2.571, 5.163, 8.371], [4.986, 8.916, 6.142], [1.851, 8.065, 11.976], [1.536, 0.103, 9.456], [0.612, 9.423, 10.038], [0.806, 8.001, 5.65], [0.138, 6.085, 7.315], [6.625, 2.439, 6.519], [5.907, 0.019, 13.665], [7.938, 0.872, 10.911], [3.942, 4.924, 14.853], [9.681, 2.637, 11.615], [8.74, 5.252, 10.505], [3.404, 7.862, 11.592], [2.778, 10.134, 8.535], [0.396, 8.558, 11.393], [1.266, 2.675, 8.425], [3.678, 4.028, 8.736], [6.469, 0.862, 7.039], [3.881, 6.325, 11.868], [4.836, 10.388, 12.456], [7.57, 2.428, 13.089], [7.447, 4.266, 8.299], [7.717, 10.283, 6.983], [4.834, 8.659, 7.748], [3.55, 8.438, 5.455], [6.786, 0.224, 9.983], [1.484, 5.181, 7.145], [7.299, 7.582, 7.733], [1.792, 2.966, 12.129], [7.586, 9.408, 9.457], [6.341, 0.993, 16.542], [5.354, 0.035, 6.114], [4.245, 8.876, 12.521], [2.321, 7.546, 6.077], [0.546, 9.471, 15.054], [5.795, 4.502, 17.242], [3.732, 4.355, 24.494], [6.177, 7.849, 24.541], [2.58, 0.752, 20.876], [6.497, 6.097, 22.729], [7.614, 0.85, 23.009], [5.846, 3.042, 14.871], [3.776, 6.094, 22.533], [0.272, 5.239, 17.78], [7.978, 0.875, 20.879], [9.031, 9.597, 22.532], [7.614, 4.348, 23.015], [8.985, 7.85, 24.49], [3.731, 0.85, 24.484], [2.365, 7.846, 23.011], [6.172, 0.845, 24.534], [1.423, 4.209, 19.142], [0.162, 2.592, 18.864], [10.415, 4.52, 20.468], [6.918, 7.832, 18.769], [1.902, 2.52, 14.776], [8.978, 0.852, 24.486], [10.433, 0.837, 20.647], [9.196, 6.164, 20.474], [10.279, 6.097, 24.118], [5.14, 0.808, 20.658], [2.365, 4.349, 23.015], [5.03, 9.595, 24.113], [6.496, 2.6, 22.727], [1.251, 9.598, 22.731], [1.33, 0.923, 19.14], [5.434, 9.303, 18.978], [6.176, 4.344, 24.545], [2.581, 4.404, 20.905], [9.024, 2.603, 22.533], [5.028, 6.096, 24.121], [2.362, 0.849, 23.014], [3.775, 2.605, 22.534], [6.672, 4.379, 19.151], [7.617, 7.847, 23.015], [4.097, 2.528, 20.471], [1.246, 6.097, 22.724], [1.025, 5.572, 15.42], [10.354, 7.728, 20.384], [7.745, 7.804, 20.82], [9.276, 2.618, 20.399], [8.983, 4.355, 24.491], [3.778, 9.595, 22.528], [1.245, 2.598, 22.724], [2.984, 10.101, 18.524], [3.116, 7.853, 20.768], [5.156, 4.301, 20.511], [2.908, 5.619, 18.603], [9.447, 9.529, 20.322], [3.248, 8.057, 16.534], [10.278, 9.597, 24.12], [3.851, 5.99, 20.368], [0.927, 7.845, 24.541], [0.921, 0.849, 24.542], [5.027, 2.598, 24.12], [6.287, 7.804, 16.783], [0.926, 4.345, 24.541], [5.376, 6.492, 19.122], [3.734, 7.848, 24.483], [3.88, 9.716, 20.335], [10.276, 2.598, 24.118], [5.078, 2.68, 16.772], [7.98, 6.022, 18.795], [7.137, 1.231, 14.576], [6.501, 9.596, 22.721], [9.024, 6.1, 22.532], [3.07, 3.21, 16.788], [7.87, 4.382, 20.91], [5.331, 2.46, 18.73], [10.007, 7.262, 16.494], [4.367, 6.199, 16.928], [7.895, 2.765, 18.919], [6.329, 5.727, 14.56], [0.261, 9.767, 18.674], [1.413, 1.177, 16.897], [10.346, 5.741, 16.413], [8.11, 9.482, 18.78], [10.028, 9.243, 12.563], [4.606, 9.628, 16.912], [8.913, 0.357, 14.361], [2.652, 2.576, 19.133], [1.162, 8.838, 16.941], [9.084, 5.076, 15.864], [3.72, 1.071, 15.932], [2.04, 4.51, 13.933], [6.781, 0.78, 19.127], [2.429, 1.961, 16.097], [8.009, 6.794, 15.076]]}, "structure_after_r2SCAN": {"cell_angstrom": [10.5, 10.5, 30.0], "elements": "Si Si O O Si O O Si O Si Si Si O O O O Si Si O O O O Si O O O O O Si O Si O O O O O Si O Si O Si O O O O O O O O O Si O Si Si Si Si O Si O O O O O Si Si O O O O O O Si O O O O O O Hf O O O O O Hf O O Hf O Hf O O Hf O O O Hf Hf O Hf Hf O O Hf O O O O Hf Hf O Hf Hf Hf O O O O Hf O O O O O O O Hf O Hf Hf O O Hf O O O O Hf Hf Hf O Hf O O O O O O Y O O O O P O O Y O O Y O O Y Y P Y", "tags": "1001111011100101110100101010010110101001110001111110100011100001001110101122122121122222211111211212222112122221212111122211111121222121212111221111111111111111111111", "positions_angstrom": [[5.604, 4.383, 14.154], [10.06, 7.42, 6.554], [2.42, 7.739, 7.692], [3.698, 8.091, 10.011], [10.467, 10.099, 13.79], [0.73, 3.555, 9.684], [6.217, 5.586, 10.421], [6.4, 3.985, 7.1], [5.518, -0.006, 10.934], [2.206, 1.288, 12.293], [8.206, 2.275, 11.574], [7.18, 6.887, 6.248], [9.618, 8.591, 7.606], [3.719, 0.899, 12.728], [2.889, 2.609, 8.616], [10.258, 7.183, 10.802], [0.551, 3.483, 11.267], [7.441, 4.62, 9.898], [6.654, 5.325, 6.158], [0.413, 4.931, 12.002], [2.307, 5.9, 5.897], [6.117, 7.909, 5.517], [4.931, 5.1, 11.283], [0.992, 3.598, 7.09], [4.078, 4.186, 10.276], [8.722, 7.001, 5.688], [8.937, 6.387, 13.013], [6.251, 1.048, 8.664], [8.091, 9.01, 7.97], [5.254, 4.182, 12.565], [3.432, 8.661, 8.542], [2.161, 0.856, 10.74], [0.965, 0.666, 13.059], [0.709, 1.144, 8.538], [7.27, 3.215, 10.653], [4.889, 4.062, 7.67], [9.622, 5.981, 11.66], [2.571, 5.163, 8.371], [4.986, 8.916, 6.142], [1.926, 8.043, 11.952], [1.552, 0.116, 9.464], [0.651, 9.416, 10.024], [0.806, 8.001, 5.65], [0.138, 6.085, 7.315], [6.625, 2.439, 6.519], [6.046, -0.039, 13.582], [7.966, 0.839, 10.899], [4.183, 4.862, 14.831], [9.794, 2.55, 11.521], [8.81, 5.227, 10.462], [3.472, 7.818, 11.578], [2.778, 10.134, 8.535], [0.471, 8.497, 11.346], [1.266, 2.675, 8.425], [3.678, 4.028, 8.736], [6.469, 0.862, 7.039], [3.949, 6.282, 11.862], [4.917, 10.325, 12.435], [7.781, 2.412, 13.09], [7.447, 4.266, 8.299], [7.717, 10.283, 6.983], [4.834, 8.659, 7.748], [3.55, 8.438, 5.455], [6.804, 0.216, 9.975], [1.484, 5.181, 7.145], [7.299, 7.582, 7.733], [1.879, 2.929, 12.107], [7.592, 9.396, 9.448], [6.612, 0.886, 16.448], [5.354, 0.035, 6.114], [4.345, 8.806, 12.501], [2.321, 7.546, 6.077], [0.775, 9.328, 14.901], [6.13, 4.343, 17.116], [4.213, 4.192, 24.323], [6.658, 7.686, 24.371], [3.04, 0.597, 20.71], [6.978, 5.934, 22.559], [8.095, 0.686, 22.839], [5.987, 2.908, 14.779], [4.257, 5.931, 22.362], [0.605, 5.215, 17.786], [8.444, 0.714, 20.696], [9.512, 9.434, 22.362], [8.096, 4.185, 22.845], [9.466, 7.686, 24.32], [4.212, 0.687, 24.314], [2.847, 7.683, 22.84], [6.654, 0.682, 24.364], [1.872, 4.048, 18.987], [0.61, 2.444, 18.687], [10.878, 4.338, 20.338], [7.368, 7.684, 18.64], [2.221, 2.316, 14.588], [9.46, 0.688, 24.315], [10.895, 0.688, 20.485], [9.669, 5.988, 20.291], [10.76, 5.934, 23.948], [5.598, 0.649, 20.503], [2.847, 4.185, 22.845], [5.512, 9.432, 23.942], [6.977, 2.436, 22.556], [1.732, 9.435, 22.561], [1.771, 0.767, 18.988], [5.873, 9.138, 18.831], [6.657, 4.181, 24.374], [3.035, 4.233, 20.727], [9.506, 2.439, 22.362], [5.509, 5.932, 23.95], [2.844, 0.686, 22.843], [4.256, 2.442, 22.364], [7.111, 4.224, 18.995], [8.098, 7.684, 22.844], [4.541, 2.368, 20.322], [1.728, 5.933, 22.553], [1.296, 5.444, 15.408], [10.8, 7.569, 20.248], [8.202, 7.64, 20.637], [9.721, 2.462, 20.225], [9.464, 4.192, 24.32], [4.26, 9.432, 22.358], [1.727, 2.434, 22.553], [3.44, 9.984, 18.366], [3.58, 7.696, 20.602], [5.603, 4.155, 20.356], [3.349, 5.451, 18.432], [9.896, 9.373, 20.161], [3.619, 7.946, 16.378], [10.759, 9.433, 23.95], [4.295, 5.832, 20.205], [1.408, 7.682, 24.37], [1.403, 0.686, 24.372], [5.509, 2.434, 23.949], [6.694, 7.653, 16.63], [1.407, 4.182, 24.37], [5.807, 6.367, 18.978], [4.216, 7.685, 24.313], [4.333, 9.563, 20.184], [10.758, 2.435, 23.947], [5.32, 2.56, 16.72], [8.396, 5.867, 18.63], [7.312, 1.131, 14.504], [6.983, 9.433, 22.551], [9.506, 5.936, 22.362], [3.294, 3.048, 16.62], [8.325, 4.223, 20.729], [5.768, 2.319, 18.618], [10.3, 7.17, 16.433], [4.78, 6.118, 16.799], [8.336, 2.616, 18.74], [6.59, 5.568, 14.485], [0.718, 9.592, 18.535], [1.728, 0.964, 16.717], [10.628, 5.653, 16.408], [8.552, 9.336, 18.612], [10.08, 9.144, 12.51], [4.978, 9.505, 16.797], [9.058, 0.213, 14.345], [3.112, 2.408, 18.96], [1.528, 8.706, 16.753], [9.372, 4.971, 15.88], [4.036, 0.914, 15.789], [2.298, 4.4, 13.928], [7.218, 0.627, 18.959], [2.733, 1.767, 15.924], [8.25, 6.674, 15.056]]}, "run_times": ["melt and quench of 2 cells with the learned potential PET-MAD, 64 runs (166 atoms): 2,109 to 5,119 s each on 4 vCPUs (AMD EPYC, Intel Xeon).", "r²SCAN relaxation, 128 runs (166 atoms): 110 to 1,414 s each on 16 vCPUs (AMD EPYC, Intel Xeon).", "HSE06 single point, 4 runs (166 atoms): 738 to 1,141 s each on 16 vCPUs (Intel Xeon)."]}